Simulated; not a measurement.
{"formula": "BaBiO2(NO3)", "space_group": "Cm", "property": "dielectric response", "method": {"name": "r²SCAN perturbation theory, at 0 K", "program": "dft", "known_error": "In our tests of r²SCAN on salts of Pb or Bi, without spin–orbit coupling, no electronic permittivity under 10 was compared with a measurement."}, "notes": ["r²SCAN can greatly overstate the polar distortion of a salt of Pb or Bi, and the frequencies and the static permittivity may then be well off.", "The indices and the reflectance, at normal incidence, hold well below the gap and above the vibrations, and the polarisability is by Clausius and Mossotti's relation. A single permittivity is a mean over directions, and the single index and the reflectance follow from the mean electronic permittivity. The principal indices are listed lowest first, and the birefringence is their spread.", "Tensors have x along a and y in the plane of a and b, and a Born tensor is that of the atom at its site's listed position, with a row for each direction of the field. An element's sites are numbered in the structure's order.", "The listed frequencies are harmonic, at Γ and transverse, with each degenerate set given once. Stability away from Γ wasn't calculated."], "caution": "Some of these results are doubtful; see the notes after them.", "structure": {"cell": {"a": 5.741, "b": 15.434, "c": 6.007, "beta": 90.62}, "sites": [["Ba", "4b", 0, 0.1521, 0], ["Bi", "4b", -0.0065, 0.3138, 0.4985], ["N", "2a", 0.4594, 0, 0.0297], ["N", "2a", 0.9763, 0, 0.5332], ["O", "2a", 0.0717, 0, 0.7238], ["O", "2a", 0.2788, 0, 0.1454], ["O", "4b", 0.0472, 0.4293, 0.972], ["O", "4b", 0.2421, 0.2496, 0.7216], ["O", "4b", 0.2443, 0.2515, 0.2758], ["O", "4b", 0.4291, 0.4295, 0.4418]], "relaxed_in": "r²SCAN", "starting_structure": "a calculated one from the Alexandria database"}, "values": {"static_permittivity": null, "electronic_permittivity": 3.38, "ionic_permittivity": null, "refractive_index": 1.84, "principal_refractive_indices": [1.797, 1.812, 1.907], "birefringence": 0.11, "reflectance_below_the_gap": 0.087, "electronic_polarisability_Å3_per_formula_unit": 14.1, "static_permittivity_tensor": null, "electronic_permittivity_tensor": [[3.64, 0, -0.01], [0, 3.28, 0], [-0.01, 0, 3.23]], "born_charges_e": [{"site": "Ba", "mean": 2.8, "tensor": [[2.53, -0.02, 0.08], [0.05, 2.59, -0.04], [-0.08, 0.14, 3.28]]}, {"site": "Bi", "mean": 3.26, "tensor": [[4.9, 0.11, -0.04], [0.13, 2.13, 0], [0.03, 0.01, 2.74]]}, {"site": "N1", "mean": 2.13, "tensor": [[1.98, 0, -1.23], [0, 3.59, 0], [-1.17, 0, 0.83]]}, {"site": "N2", "mean": 2.19, "tensor": [[0.49, 0, 1.1], [0, 3.68, 0], [1.08, 0, 2.41]]}, {"site": "O1", "mean": -1.21, "tensor": [[-0.66, 0, -0.72], [0, -1.05, 0], [-0.54, 0, -1.91]]}, {"site": "O2", "mean": -1.18, "tensor": [[-1.61, 0, 0.6], [0, -1.04, 0], [0.64, 0, -0.88]]}, {"site": "O3", "mean": -1.24, "tensor": [[-1.0, 0.5, 0.24], [0.66, -2.09, -0.4], [0.24, -0.27, -0.62]]}, {"site": "O4", "mean": -2.25, "tensor": [[-2.97, 1.01, 0.05], [0.21, -1.52, 0.01], [0.01, 0.05, -2.28]]}, {"site": "O5", "mean": -2.28, "tensor": [[-2.97, 1.0, -0.03], [0.2, -1.55, 0.02], [0, -0.01, -2.32]]}, {"site": "O6", "mean": -1.25, "tensor": [[-0.59, -0.22, -0.17], [-0.41, -2.15, -0.68], [-0.21, -0.54, -1.02]]}], "infrared_active_frequencies_cm-1": [15, 34, 68, 70, 77, 91, 91, 96, 97, 106, 114, 122, 128, 134, 138, 140, 148, 154, 158, 169, 173, 185, 228, 248, 290, 325, 370, 390, 401, 425, 471, 536, 559, 707, 715, 732, 733, 822, 825, 1081, 1083, 1363, 1385, 1386, 1419], "permittivity_that_each_adds": null, "other_optical_frequencies_cm-1": [], "highest_polar_longitudinal_frequency_cm-1": 1478}, "ground_state": {"method": "r²SCAN", "program": "dft", "energy_above_hull_meV_per_atom": 0, "magnetic_order": "none"}, "notes_on_the_results": {"notes": ["The static permittivity is too unsure to count as a result. A polar vibration, at 15 cm⁻¹, is too near zero to tell whether the crystal would distort, since for such a vibration a real frequency under 32 cm⁻¹ can't be told from an imaginary one. As calculated, the static permittivity would be 16.2 along b, and from 9.62 to 13.0 in the plane of a and c, with a mean of 12.9. The polar vibrations' mean frequency, weighted by what each adds and taken over inverse squares, is only roughly 30 cm⁻¹.", "The lowest optical vibration's kinetic energy is 91% O, and the highest one's 71% N and 29% O.", "The stiffness against its softest strain is too small, or too uncertain, to tell whether the structure is mechanically stable.", "The remaining notes are on the crystal's structure and ground state.", "Without spin–orbit coupling, a wide gap in r²SCAN of an oxide of Bi is typically within about 10% of the measured edge of absorption."]}, "run_times": {"this_property": ["r²SCAN DFPT Γ-point phonons, permittivity and Born charges with their ground state (16 atoms, 60 k-points, further k-points of its own for the field's response): 48 s on 16 vCPUs (AMD EPYC)."]}}